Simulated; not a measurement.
{"formula": "SrBiO3", "space_group": "P2_1/c", "property": "self-trapping of a carrier as a small polaron", "of": {"carrier": "hole"}, "method": {"name": "r²SCAN supercell at one k-point, searched from several distortions in PBEsol, with the carrier's self-interaction avoided by taking its energy from an orbital of the distorted, neutral cell and its forces from a run with a twentieth of it", "program": "VASP 6.6.1, with our DFT code for the permittivities", "known_error": "In 34 cases in oxides and halides, of which only three were free holes, it agreed with measurement on whether a carrier traps itself."}, "notes": ["Only a few of the crystal's bonds and sites were distorted, so a trap elsewhere isn't ruled out.", "The values leave out spin–orbit coupling.", "The remaining notes are on the crystal's structure and ground state.", "With spin–orbit coupling a gap in r²SCAN is usually too narrow, so it needn't be nearer the real one than the gap without."], "caution": "The crystal's structure or ground state is in some doubt; see the notes after the results.", "values": {"trapping_energy_eV": 0.0}, "structure": {"cell": {"a": 5.947, "b": 6.128, "c": 10.363, "beta": 124.94}, "sites": [["Sr", "4e", 0.2366, 0.0502, 0.7507], ["Bi", "2a", 0, 0, 0], ["Bi", "2d", 0.5, 0, 0.5], ["O", "4e", 0.1298, 0.2154, 0.4413], ["O", "4e", 0.2345, 0.6932, 0.4476], ["O", "4e", 0.3419, 0.0417, 0.2376]], "relaxed_in": "r²SCAN", "starting_structure": "a measured one from the Crystallography Open Database"}, "ground_state": {"method": "r²SCAN", "program": "our DFT code", "energy_above_hull_meV_per_atom": 0, "magnetic_order": "none"}, "notes_on_the_results": {"notes": ["The supercell has 80 atoms, and its images lie 11.9 Å apart. In that cell, at one mean-value k-point, away from Γ, VASP relaxed four starting distortions with PBEsol, in which none bound the hole, and then the likeliest of them with r²SCAN. In r²SCAN, at that k-point, the undistorted cell's highest filled orbital is 69% on O and 31% on Bi, counting only what lies within spheres about the atoms.", "No self-trapped hole was found. From the likeliest starting structure it spread too far to count as localised in both functionals, even when the forces that it exerts on the atoms were artificially increased. So the trapping energy is given as 0. A large polaron, wider than the cell, isn't ruled out.", "A starting distortion around a single atom was calculated for O, and for no other element. A lower state may have been missed, since the starting structures covered none of the two sites of Bi.", "The remaining notes are on the crystal's structure and ground state.", "Learned potentials relaxed some other structures of this formula and put them higher, and DFT didn't calculate them, so one may still be lower.", "At its size, the gap in r²SCAN is typically 20 to 40% too narrow, by our tests, and can be under half the real one."]}, "run_times": {"this_property": ["Our DFT code, r²SCAN single point (20 atoms, 126 k-points): 7 s on 16 vCPUs (AMD EPYC).", "Our DFT code, r²SCAN DFPT Γ-point phonons, permittivity and Born charges with their ground state (20 atoms, 72 k-points, further k-points of its own for the field's response): 92 s on 16 vCPUs (AMD EPYC).", "pydefect, finite-size charge corrections, 2 runs: 3 to 4 s each on 4 vCPUs (AMD EPYC)."]}}